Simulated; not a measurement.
{"formula": "KNa2RhF6", "space_group": "P2_1/c", "property": "Bader charges", "method": {"name": "r²SCAN, with Bader's analysis of the density", "program": "our DFT code", "known_error": "In our tests on over 100 crystals, our DFT code's and VASP's mean charges of an element differed by 0.01 e in the median, and by about 0.3 e at most, in perchlorates, where our DFT code's match a calculation with all the electrons."}, "notes": ["A Bader charge is not an oxidation state: in a salt it's usually smaller, and in an alloy it also counts how the atoms share the space.", "Our own script averages the atoms' charges, and gives any maximum of the density on a bond between two like atoms of a non-metal or metalloid to those atoms.", "The remaining notes are on the crystal's structure and ground state.", "In our tests on compounds of Rh, Ir, Pd, Pt or Au with oxygen or a halogen, the gap in r²SCAN was typically 30 to 50% narrower than HSE06's, which may itself be too wide."], "structure": {"cell": {"a": 5.689, "b": 6.144, "c": 9.92, "beta": 124.03}, "sites": [["K", "2a", 0, 0, 0], ["Na", "4e", 0.2135, 0.0272, 0.7155], ["Rh", "2d", 0.5, 0, 0.5], ["F", "4e", 0.1762, 0.1488, 0.481], ["F", "4e", 0.2235, 0.7372, 0.8681], ["F", "4e", 0.4359, 0.1437, 0.3017]], "relaxed_in": "r²SCAN", "starting_structure": "a calculated one from the Alexandria database"}, "values": {"mean_charges_e": {"K": 0.9, "Na": 0.91, "Rh": 1.65, "F": -0.73}, "mean_basin_volumes_Å3": {"K": 19.7, "Na": 8.7, "Rh": 12.2, "F": 15.5}}, "ground_state": {"method": "r²SCAN", "program": "our DFT code", "energy_above_hull_meV_per_atom": 43, "magnetic_order": "none"}, "run_times": {"this_property": ["Our DFT code, r²SCAN single point with Bader charges (20 atoms, 140 k-points): 20 s on 16 vCPUs (Intel Xeon)."]}}